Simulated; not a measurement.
{"formula": "Rb3BaNi2F9", "space_group": "P-3m1", "property": "effective masses", "method": {"name": "r²SCAN+U without spin–orbit coupling or phonons, as the bare bands' conductivity masses, averaged over each edge's carriers at 300 K", "program": "The DFT code and BoltzTraP2 26.3.1"}, "notes": ["A carrier's mass is the harmonic mean over directions.", "The distance to the next band is the least at one k-point, among the states within 0.1 eV of the edge.", "The moments are held in their order, which a real crystal may have lost at 300 K. Another order, even of nearly the same energy, can halve or double a heavy mass.", "Values are capped at 50 mₑ. A heavier mass is only rough, and the interpolation's noise can make it far too light.", "These masses can depend strongly on the U, and with the same U two codes differed by a quarter in one of our tests. Real carriers in such a crystal may hop as small polarons, which are left out.", "The remaining notes are on the crystal's structure and ground state.", "In our tests on five chlorides and bromides, the gap in r²SCAN with a U was up to 1.5 eV too narrow. We have tested no fluoride, whose gap may be several eV too narrow.", "r²SCAN+U can choose the wrong magnetic order, or give one to a crystal that really has none."], "caution": "Some of these results are doubtful; see the notes after them.", "structure": {"cell": {"a": 5.993, "c": 8.094}, "sites": [["Rb", "1a", 0, 0, 0], ["Rb", "2d", "1/3", "2/3", 0.275], ["Ba", "1b", 0, 0, 0.5], ["Ni", "2d", "1/3", "2/3", 0.8551], ["F", "3e", 0.5, 0, 0], ["F", "6i", 0.1784, 0.8216, 0.7121]], "relaxed_in": "r²SCAN+U (U = 2.4 eV on Ni)", "starting_structure": "a calculated one from the Alexandria database"}, "values": {"electron_mass_mₑ": 18, "electron_masses_by_direction_mₑ": {"in the ab plane": 15, "along c": 31}, "electron_density_of_states_mass_mₑ": 13, "effective_density_of_conduction_states_at_300_K_per_cm3": 1.2e+21, "conduction_bottom_at": "K", "distance_to_the_next_conduction_band_of_its_spin_eV": 0.05, "hole_mass_mₑ": "over 50", "hole_masses_by_direction_mₑ": {"in the ab plane": 48, "along c": "over 50"}, "hole_density_of_states_mass_mₑ": 44, "effective_density_of_valence_states_at_300_K_per_cm3": 7.3e+21, "valence_top_at": "L", "distance_to_the_next_valence_band_of_its_spin_eV": 0.0}, "ground_state": {"method": "r²SCAN+U", "program": "dft", "energy_above_hull_meV_per_atom": 60, "magnetic_order": "antiferromagnetic"}, "notes_on_the_results": {"notes": ["Holes, whose edge lies at L: 48.1 mₑ in the ab plane and 960 along c, with a harmonic mean of 70. Their density-of-states mass, with all bands and valleys, is 43.8 mₑ. At the edge's own wavevector, the next band of its spin lies 0.02 eV lower. Among the states within 0.1 eV of the edge, that vertical distance falls to zero.", "HSE06 puts the conduction bottom at Γ, so the electrons' masses may differ from these.", "A check of the slopes at some points suggests that the interpolation makes the holes about 10% too light."], "on_the_method": {"known_error": "We have no test on magnets or on bands as narrow as its electrons' and holes', whose masses depend strongly on the functional and the U, and whose real carriers often hop as small polarons."}}, "run_times": {"this_property": ["r²SCAN+U single point with band energies, 4 runs (15 atoms, 240 k-points, spin-polarised): from 35 s (bands at 31 k-points) to 2.6 min (bands at 320 k-points) on 16 vCPUs (Intel Xeon), summing to 6.3 min.", "BoltzTraP2, band interpolation and Boltzmann transport (15 atoms, 16 bands, 57 irreducible k-points): 5 s on 4 vCPUs (Intel Xeon).", "Together these used 1.7 vCPU-hours."]}}